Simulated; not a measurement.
{"formula": "DyNi4Au", "space_group": "F-43m", "property": "magnetic ground state among collinear orders", "method": {"name": "r²SCAN", "program": "our DFT code", "known_error": "On metals of V to Ni other than oxides and halides in our tests, it told rightly whether a magnet has a net moment or is an antiferromagnet in 82 of 96, made strong magnets' net moments 14% too large on average, and gave moments to 13 of 22 that have no magnetic order. Its competing phases and elements may have used one too. Put on one zero, their energies agreed within 0.13 meV per atom in nine of ten, but about one magnetic run in fifty ended in another state."}, "notes": ["The moments are spins alone, and a site's is that within a sphere whose radius is about 0.4 of its atom's shortest bond.", "The values with spin–orbit coupling rest on a further run, with no atom moved and the spins started along c. All the others leave it out. That run, and the one without it on the same k-points, are VASP's in r²SCAN, since our DFT code can't add it with our PAW files that hold 4f electrons in the core. VASP's hold them there too.", "Moments that are too large can reverse the polarisation's sign, as they do in iron.", "Dy is calculated as trivalent, with its 4f electrons held in the core, so their moment and levels are left out. Its PAW file is pslibrary's, regenerated with an added f projector that was set by agreement with VASP.", "In our tests r²SCAN made most magnetic metals' net moments too large, a few by over half. A weak moment can be several times too large, and even a large one may not be real.", "The ground state's values with spin–orbit coupling are our DFT code's without it, plus the changes that VASP finds in r²SCAN, since our DFT code can't add it with our PAW files that hold 4f electrons in the core."], "caution": "Some of these results are doubtful; see the notes after them.", "values": {"magnetic_order_without_4f_moments": "ferromagnetic", "kind_of_order_is_decided_in_this_method": true, "net_moment_without_4f_moments_μB_per_formula_unit": 1.37, "magnetisation_without_4f_moments_T": 0.19, "site_moments_without_4f_moments_μB": {"Dy": -0.06, "Ni": 0.42}, "spin_polarisation_at_fermi_level_percent_without_4f_moments": -70, "with_spin_orbit": {"sizes_of_spin_moments_without_4f_moments_μB": {"Ni": 0.38}, "net_spin_moment_without_4f_moments_μB_per_formula_unit": 1.26}, "without_it_on_the_same_k_points": {"sizes_of_spin_moments_without_4f_moments_μB": {"Ni": 0.37}, "net_spin_moment_without_4f_moments_μB_per_formula_unit": 1.22}, "list_of_orders": [{"order": "parallel spins", "energy_meV_per_magnetic_atom": 0}, {"order": "no moments", "energy_meV_per_magnetic_atom": 3.9}]}, "structure": {"cell": {"a": 6.908}, "sites": [["Dy", "4a", 0, 0, 0], ["Ni", "16e", 0.6241, 0.6241, 0.6241], ["Au", "4c", 0.25, 0.25, 0.25]], "relaxed_in": "r²SCAN", "starting_structure": "a calculated one from the Materials Project"}, "ground_state": {"method": "r²SCAN", "program": "our DFT code", "energy_above_hull_meV_per_atom": 22}, "notes_on_the_results": {"notes": ["By their coarse meshes of k-points, the list's energies can be several meV off.", "The polarisation is averaged over about 0.1 eV, and is negative since it favours the minority spin.", "DFT often gives a metal weak moments, outside its 4f shells, that the real one lacks, so this one's may not be real.", "This is the lowest state found from nine collinear starts. The list's distances and energies, per Ni, are from rougher runs with fewer k-points, on the structure relaxed from parallel spins. With the two compared states relaxed and with the full k-points, the best other state lies 7.5 meV per Ni higher."]}}